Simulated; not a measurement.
{"formula": "Ir3PtB3", "space_group": "R-3", "property": "relaxed structure and formation energy", "method": {"name": "r²SCAN", "program": "our DFT code", "known_error": "On alloys and other crystals with few anions or none in our tests, it missed measured formation enthalpies by 0.05 eV per atom and volumes by 1.5% on average. Its competing phases and elements may have used any of our builds. Put on one zero, their energies agreed within 0.13 meV per atom in nine of ten, but about one magnetic run in fifty ended in another state."}, "notes": ["A learned potential took the relaxation's first steps, and DFT finished it. No distortion of lower symmetry was looked for, except any that an order of spins or orbitals brings, so the crystal may be unstable against one.", "The values with spin–orbit coupling rest on a further run, with no atom moved. All the others leave it out. In our tests on six compounds, our DFT code and VASP differed by 0.01 eV per atom on average in the coupling's effect on the formation energy.", "The hull is built from a list of measured and predicted phases of these elements, in the same method. Most of those were relaxed by a learned potential and then loosely by DFT, which in a few left the potential's cell as it was.", "In our tests the cohesive energies of 22 transition metals missed by 0.4 eV per atom on average, and a compound carries its elements' errors in proportion.", "The states at the Fermi level are averaged over about 0.1 eV.", "The formation energy is relative to fcc Ir, fcc Pt and α-rhombohedral B.", "Our list of phases has no other structure of this formula, so none was compared."], "values": {"formation_energy_eV_per_atom": -0.179, "energy_above_hull_meV_per_atom": 93, "cohesive_energy_eV_per_atom": 6.7, "band_gap_eV": 0.0, "states_at_fermi_level_per_eV_per_atom": 0.26, "unenhanced_sommerfeld_coefficient_mJ_per_K2_per_mol_of_atoms": 0.62, "density_g_per_cm3": 15.41, "volume_Å3_per_atom": 12.38, "magnetic_order": "none", "formation_energy_with_spin_orbit_eV_per_atom": -0.153, "band_gap_with_spin_orbit_eV": 0.0, "states_at_fermi_level_with_spin_orbit_per_eV_per_atom": 0.26, "dimensions_of_bonding": 3, "is_polar": false, "nearest_neighbours_Å": {"Ir–B": 2.08, "Pt–B": 2.31}, "neighbours": {"Ir": "4 B (1 at 2.08, 2 at 2.09 and 1 at 2.24 Å), 3 Ir (1 at 2.71 and 2 at 2.75 Å) and 2 Pt at 2.76 and 2.80 Å", "Pt": "6 B (3 at 2.31 and 3 at 2.46 Å) and 6 Ir (3 at 2.76 and 3 at 2.80 Å) [PtB₆ octahedron, angles 85 to 95°]", "B": "4 Ir (1 at 2.08, 2 at 2.09 and 1 at 2.24 Å) and 2 Pt at 2.31 and 2.46 Å"}, "shortest_distances_of_other_pairs_Å": {"Pt–Pt": 3.51}, "lowest_mixture_of_other_formulas": [{"formula": "IrB", "space_group": "Cmcm", "share_of_atoms": 0.571, "formation_energy_eV_per_atom": -0.26, "structure_is_by_analogy": true}, {"formula": "IrPtB", "space_group": "Fddd", "share_of_atoms": 0.429, "formation_energy_eV_per_atom": -0.289, "structure_is_from": "our own calculations"}], "energy_above_that_mixture_meV_per_atom": 93}, "structure": {"cell": {"a": 6.083, "c": 16.222}, "sites": [["Ir", "18f", 0.0128, 0.3111, 0.1106], ["Pt", "6c", 0, 0, 0.3313], ["B", "18f", 0.0151, 0.3695, 0.9152]], "relaxed_in": "r²SCAN", "before_relaxation": {"source": "a calculated one from the Alexandria database", "space_group": "R-3", "cell": {"a": 6.147, "c": 16.168}, "sites": [["Ir", "18f", 0.0136, 0.3097, 0.1102], ["Pt", "6c", 0, 0, 0.3313], ["B", "18f", 0.0157, 0.3715, 0.9155]]}}, "notes_on_the_results": {"notes": ["No lower state came from starting with parallel spins.", "Its electrons could fill whole bands, but these overlap the next by at least 0.78 eV."]}, "run_times": {"relaxation_and_ground_state": ["The learned potential PET-MAD, first guess at the structure, which DFT may not use (14 atoms): 13 s on 4 vCPUs (Intel Xeon).", "Our DFT code, r²SCAN single point, 2 runs (14 atoms): 10 s (4×4×4 k-mesh, spin-polarised) and 13 s (6×6×6 k-mesh, light settings) on 4 vCPUs (Intel Xeon).", "Our DFT code, r²SCAN single point, 3 runs (14 atoms): from 5 s (8×8×8 k-mesh) to 8 s (6×6×6 k-mesh, spin-polarised, light settings) on 16 vCPUs, summing to 19 s.", "Our DFT code, r²SCAN relaxation, 2 runs (14 atoms): 10 s (8×8×8 k-mesh, 7 steps) and 15 s (6×6×6 k-mesh, 8 steps) on 16 vCPUs.", "Our DFT code, r²SCAN single point with band energies (14 atoms, 320 k-points, bands at 246 k-points): 12 s on 16 vCPUs (AMD EPYC).", "Our DFT code, r²SCAN single point with density of states (14 atoms, 5×5×5 k-mesh, 10×10×10 k-mesh for the density of states): 12 s on 16 vCPUs (Intel Xeon).", "Our DFT code, r²SCAN+SOC single point with density of states (14 atoms, 5×5×5 k-mesh, 10×10×10 k-mesh for the density of states): 25 s on 16 vCPUs (AMD EPYC).", "Together these used 27 vCPU-minutes."]}}